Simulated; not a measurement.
{"material": "amorphous Si₅₇Al₃₄B₉ oxynitride with 25% N", "family": "silicate glasses and oxynitrides", "design": {"base": "Si", "second": "Al", "second_percent": 34, "third": "B", "third_percent": 9, "fourth": null, "fourth_percent": 0, "nitrogen": 25}, "nominal_atomic_percent": {"Al": 13.14, "B": 3.48, "N": 15.34, "O": 46.01, "Si": 22.04}, "method": "One cell of this glass, which learned potentials quenched from the melt and DFT then relaxed. One cell's values scatter about the glass's. Springs kept the hot anions from pairing. So fast a quench leaves more disorder than a real glass has, and the composition may really crystallise or unmix. VASP then calculated the cells in r²SCAN+rVV10 at one k-point, without spin. A cell counts as relaxed if no force is over 0.15 eV/Å. A learned potential proposes how the ions follow a strain or a field, and directions in which it slides are pinned. That can leave one cell's modulus a fifth too high. The moduli are Voigt's averages, an upper bound. Neighbours are counted within 1.32 times the cation's usual distance to its three nearest anions, and their means are over the cations. The mean bond length averages each kind of bond's median. The formation energy is from the elements' crystals and molecules, whose runs had their own cutoff and k-meshes, with no correction. The electrons' responses are plain r²SCAN's. The spectrum is of independent electrons on a finer mesh, with the empty bands raised by HSE06's shift. Tauc's line is fitted where α is 30,000 to 200,000 per cm, and no gap is given where it ends well below the cells' lowest transitions. The index is at 633 nm, from ε∞ in a finite field, with that spectrum's dispersion.", "check_against_measurements": {"summary": "Against measurements on dense films and bulk glasses of oxides and oxynitrides, this method's mean error, and its root-mean-square error in a change, were: density 1% low and 5% (45 cases); Young's modulus 18% low and 21% (29 cases); index 1% high and 3% (34 cases); dielectric constant κ 3% low and 37% (76 cases); Tauc gap 13% low and 23% (31 cases, and 1 with no value). Over amorphous materials of all sorts, they were 1% high and 2% for 50 bond lengths, and 1% high and 13% for 53 coordination numbers. No formation energy or thermal conductivity was compared.", "properties": {"density": {"bar": "met", "least_change_taken_as_resolved": "12%"}, "Young's modulus": {"bar": "missed, with an error in a change of 21% (23% among films), against a bar of 11% and 64% for predicting no change", "least_change_taken_as_resolved": "26%"}, "refractive index": {"bar": "missed, with an error in a change of 4.1% among films, against a bar of 3.5% and 19% for predicting no change", "least_change_taken_as_resolved": "7%"}, "dielectric constant κ": {"bar": "missed, with an error in a change of 37% (45% among films), against a bar of 15% and 90% for predicting no change", "least_change_taken_as_resolved": "45%"}, "Tauc gap": {"bar": "missed, with an error in a change of 23%, against a bar of 9% and 39% for predicting no change", "least_change_taken_as_resolved": "26%"}, "mean bond length": {"bar": "missed, with an error in a change of 2.7% among films, against a bar of 2% and 22% for predicting no change", "least_change_taken_as_resolved": "4%"}, "mean coordination number": {"bar": "missed, with an error in a change of 13% (15% among films), against a bar of 10% and 69% for predicting no change", "least_change_taken_as_resolved": "17%"}}}, "caution": "Some of these results are doubtful; see the notes after them.", "atoms_in_the_cell": {"Al": 13, "B": 3, "N": 16, "O": 46, "Si": 23}, "density_g_per_cm3": 2.766, "youngs_modulus_gpa": 137.338, "mean_coordination": 4.026, "mean_bond_length_angstrom": 1.71, "formation_energy_ev_per_atom": -2.449, "bulk_modulus_gpa": 90.13, "shear_modulus_gpa": 55.11, "failures": [], "structure_from_the_learned_potential": {"cubic_cell_side_angstrom": 10.615, "positions_angstrom": {"Al": [[3.23, 8.642, 7.008], [9.666, 7.259, 4.835], [0.438, 5.884, 8.932], [6.365, 0.47, 2.642], [6.807, 8.332, 3.155], [9.739, 0.338, 6.947], [5.299, 2.135, 5.032], [3.508, 2.836, 8.913], [8.556, 2.08, 4.752], [9.256, 4.716, 6.556], [4.549, 10.061, 4.999], [0.856, 2.91, 7.572], [8.198, 2.272, 7.891]], "B": [[2.699, 10.109, 0.713], [10.524, 10.615, 4.564], [7.934, 4.711, 8.968]], "N": [[8.374, 3.38, 9.34], [5.754, 10.267, 8.681], [9.382, 0.509, 5.162], [3.09, 7.215, 1.259], [10.406, 2.969, 0.664], [1.784, 4.526, 1.024], [2.708, 9.978, 5.709], [3.452, 10.407, 10.347], [4.519, 5.629, 0.146], [4.353, 4.346, 8.275], [1.097, 0.746, 4.068], [6.789, 1.983, 3.796], [0.492, 4.863, 7.158], [1.908, 9.768, 1.791], [10.465, 7.632, 8.925], [1.642, 7.697, 6.557]], "O": [[8.847, 7.629, 3.239], [8.953, 5.558, 4.988], [8.508, 5.379, 7.933], [3.776, 1.299, 4.458], [1.812, 2.111, 6.314], [10.156, 5.434, 10.344], [0.356, 9.867, 7.412], [2.099, 5.975, 9.439], [5.299, 8.382, 10.586], [2.475, 8.078, 3.775], [7.786, 3.118, 1.431], [6.889, 8.353, 7.183], [7.672, 9.948, 2.077], [8.779, 7.27, 0.64], [4.649, 8.448, 5.885], [8.171, 0.16, 7.725], [9.736, 5.354, 2.282], [1.69, 2.867, 9.194], [1.792, 1.671, 1.525], [5.196, 3.492, 2.15], [5.489, 0.582, 6.055], [3.704, 8.465, 8.578], [0.549, 7.448, 1.967], [7.281, 4.705, 3.321], [3.404, 2.679, 0.138], [0.646, 6.334, 4.74], [9.471, 3.223, 3.781], [6.471, 2.18, 7.7], [8.493, 1.044, 0.163], [3.916, 1.459, 7.985], [2.996, 5.385, 6.044], [10.054, 0.421, 2.242], [6.828, 5.355, 9.491], [0.185, 9.158, 4.563], [5.873, 7.275, 2.155], [7.953, 8.777, 9.416], [5.635, 9.787, 3.6], [9.538, 7.815, 6.445], [10.049, 1.885, 7.734], [9.869, 9.461, 0.306], [5.518, 6.092, 6.537], [6.879, 7.626, 4.745], [5.42, 1.095, 1.338], [5.649, 3.149, 10.189], [4.922, 3.666, 5.647], [8.465, 3.125, 6.238]], "Si": [[5.417, 1.001, 7.699], [4.834, 7.155, 0.937], [2.318, 1.04, 5.227], [7.211, 9.528, 8.228], [1.637, 2.86, 0.39], [6.043, 7.545, 6.09], [8.977, 10.492, 1.165], [1.699, 8.711, 5.039], [4.546, 9.408, 9.577], [1.475, 5.914, 6.083], [8.865, 4.668, 3.619], [4.89, 2.522, 0.856], [9.628, 7.047, 1.954], [9.32, 8.214, 10.013], [0.118, 8.285, 7.416], [2.786, 5.786, 0.266], [6.737, 3.335, 2.647], [2.031, 8.086, 2.192], [8.773, 2.666, 0.19], [5.366, 4.701, 9.617], [0.076, 4.59, 0.949], [1.057, 0.556, 2.393], [4.458, 4.839, 6.648]]}}, "structure_relaxed_by_dft": {"cubic_cell_side_angstrom": 10.609, "positions_angstrom": {"Al": [[3.238, 8.637, 7.01], [9.673, 7.279, 4.825], [0.441, 5.87, 8.926], [6.349, 0.46, 2.634], [6.806, 8.322, 3.158], [9.732, 0.341, 6.951], [5.292, 2.122, 5.036], [3.513, 2.841, 8.917], [8.547, 2.082, 4.751], [9.245, 4.729, 6.548], [4.535, 10.046, 4.99], [0.857, 2.911, 7.566], [8.194, 2.279, 7.882]], "B": [[2.68, 10.114, 0.691], [10.505, 0.001, 4.548], [7.932, 4.711, 8.969]], "N": [[8.366, 3.378, 9.34], [5.753, 10.269, 8.694], [9.375, 0.51, 5.162], [3.097, 7.211, 1.264], [10.391, 2.968, 0.681], [1.774, 4.529, 1.035], [2.703, 9.974, 5.716], [3.438, 10.411, 10.319], [4.519, 5.629, 0.146], [4.347, 4.356, 8.261], [1.098, 0.735, 4.061], [6.78, 1.979, 3.794], [0.494, 4.863, 7.152], [1.904, 9.757, 1.778], [10.471, 7.624, 8.926], [1.648, 7.692, 6.561]], "O": [[8.847, 7.641, 3.234], [8.97, 5.566, 4.977], [8.5, 5.38, 7.928], [3.777, 1.29, 4.448], [1.816, 2.125, 6.304], [10.145, 5.42, 10.334], [0.356, 9.865, 7.406], [2.097, 5.962, 9.439], [5.301, 8.389, 10.604], [2.482, 8.09, 3.77], [7.771, 3.119, 1.431], [6.879, 8.342, 7.195], [7.665, 9.939, 2.075], [8.767, 7.252, 0.633], [4.646, 8.438, 5.882], [8.164, 0.163, 7.721], [9.717, 5.352, 2.28], [1.682, 2.865, 9.189], [1.782, 1.652, 1.494], [5.186, 3.499, 2.146], [5.475, 0.57, 6.057], [3.731, 8.434, 8.574], [0.555, 7.42, 1.964], [7.273, 4.707, 3.326], [3.394, 2.703, 0.145], [0.663, 6.346, 4.729], [9.468, 3.217, 3.772], [6.471, 2.182, 7.68], [8.493, 1.034, 0.156], [3.913, 1.465, 7.986], [3.001, 5.382, 6.03], [10.044, 0.409, 2.248], [6.828, 5.355, 9.501], [0.178, 9.14, 4.555], [5.884, 7.253, 2.162], [7.954, 8.777, 9.416], [5.624, 9.772, 3.595], [9.542, 7.798, 6.448], [10.039, 1.892, 7.73], [9.868, 9.44, 0.315], [5.529, 6.082, 6.528], [6.894, 7.634, 4.75], [5.412, 1.097, 1.332], [5.628, 3.143, 10.162], [4.924, 3.662, 5.631], [8.458, 3.137, 6.229]], "Si": [[5.415, 1.001, 7.701], [4.84, 7.146, 0.946], [2.314, 1.04, 5.222], [7.203, 9.525, 8.231], [1.626, 2.866, 0.388], [6.045, 7.541, 6.089], [8.97, 10.475, 1.162], [1.698, 8.703, 5.04], [4.54, 9.401, 9.584], [1.481, 5.913, 6.077], [8.861, 4.666, 3.618], [4.882, 2.529, 0.852], [9.619, 7.048, 1.949], [9.317, 8.197, 10.004], [0.125, 8.283, 7.419], [2.786, 5.784, 0.275], [6.726, 3.337, 2.649], [2.03, 8.082, 2.191], [8.763, 2.661, 0.193], [5.361, 4.708, 9.602], [0.07, 4.59, 0.958], [1.058, 0.546, 2.387], [4.462, 4.838, 6.634]]}}, "notes_on_the_results": {"known_limit": "Over the 6 cells of amorphous Si₅₇Al₃₄B₉ oxynitride with 25% N, 5 of the 21 B atoms have only two neighbours. The learned potential's fast quench often leaves such atoms, so boron's coordination here, and the properties that depend on it, needn't be a real glass's."}, "run_times": ["melt and quench on the learned potential PET-MAD-S 1.6 (with VASP's single points, to correct its pressure), 6 runs (98 to 101 atoms): 6,832 to 10,748 s each on 4 vCPUs (AMD EPYC).", "r²SCAN+rVV10 relaxation in VASP, 6 runs (98 to 101 atoms): 173 to 378 s each on 16 vCPUs (AMD EPYC, Intel Xeon).", "r²SCAN response to a field in VASP, 4 runs (98 to 101 atoms): 510 to 1,142 s each on 16 vCPUs (AMD EPYC, Intel Xeon).", "r²SCAN+rVV10 force constants in VASP, 4 runs (98 to 101 atoms): 321 to 640 s each on 16 vCPUs (AMD EPYC, Intel Xeon).", "r²SCAN+rVV10 elastic constants in VASP, 6 runs (98 to 101 atoms): 507 to 1,075 s each on 16 vCPUs (AMD EPYC, Intel Xeon).", "HSE06 levels in VASP, 4 runs (98 to 101 atoms): 113 to 122 s each on 16 vCPUs (AMD EPYC).", "r²SCAN optical spectrum in VASP, 4 runs (98 to 101 atoms): 386 to 494 s each on 16 vCPUs (AMD EPYC, Intel Xeon)."]}